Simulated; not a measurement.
{"formula": "Mg5MnCl12", "space_group": "C2/m", "property": "electric field gradients and quadrupole couplings", "method": {"name": "r²SCAN+U+rVV10 (U = 1.7 eV on Mn)", "program": "dft", "known_error": "In our tests on 74 crystals, none a known magnet or with a U, 83 quadrupole couplings lay typically 10% from the measured ones, but small ones can be far off, and in four salts with nearly degenerate d orbitals Fe's Mössbauer splittings were mostly 1.6 to 3 times too large."}, "notes": ["The gradients are for atoms at rest. Vzz is the tensor's principal value of largest size. A coupling is the size of eQVzz/h, for the isotope's tabulated quadrupole moment Q (Stone, IAEA, INDC(NDS)-0833, 2021). A site's number counts its element's sites in the structure's order.", "The gradients are those of the magnetic state, whose order, uneven filling of the orbitals or slight distortion can give a site a gradient or an asymmetry that the structure's symmetry forbids. Where it makes a site's atoms differ, the largest is given. An NQR line leaves out the hyperfine field of that order, which would split it.", "The remaining notes are on the crystal's structure and ground state.", "In our tests on five chlorides and bromides, the gap in r²SCAN with a U was up to 1.5 eV too narrow.", "r²SCAN+U+rVV10 can choose the wrong magnetic order, or give one to a crystal that really has none."], "caution": "The crystal's structure or ground state is in some doubt; see the notes after the results.", "structure": {"cell": {"a": 6.294, "b": 10.902, "c": 11.847, "beta": 100.19}, "sites": [["Mg", "2a", 0, 0, 0], ["Mg", "4g", 0, 0.3334, 0], ["Mg", "4h", 0, 0.1667, 0.5], ["Mn", "2d", 0, 0.5, 0.5], ["Cl", "4i", 0.2012, 0, 0.6184], ["Cl", "4i", 0.3724, 0, 0.1171], ["Cl", "8j", 0.1278, 0.1666, 0.8831], ["Cl", "8j", 0.2085, 0.3309, 0.6184]], "relaxed_in": "r²SCAN+U+rVV10 (U = 1.7 eV on Mn)", "starting_structure": "a calculated one from the Alexandria database"}, "values": {"sites": {"Mg1": {"Vzz_1e21_V_per_m2": 0.27, "asymmetry": 0.07, "isotope": "25Mg", "quadrupole_coupling_size_MHz": 1.3, "highest_NQR_line_MHz": 0.389}, "Mg2": {"Vzz_1e21_V_per_m2": 0.27, "asymmetry": 0.03, "isotope": "25Mg", "quadrupole_coupling_size_MHz": 1.3, "highest_NQR_line_MHz": 0.389}, "Mg3": {"Vzz_1e21_V_per_m2": 0.2, "asymmetry": 0.01, "isotope": "25Mg", "quadrupole_coupling_size_MHz": 0.968, "highest_NQR_line_MHz": 0.291}, "Mn": {"Vzz_1e21_V_per_m2": 0.9, "asymmetry": 0.0, "isotope": "55Mn", "quadrupole_coupling_size_MHz": 7.21, "highest_NQR_line_MHz": 2.16}, "Cl1": {"Vzz_1e21_V_per_m2": -2.25, "asymmetry": 0.38, "Vzz_axis": "at 52° to its shortest bond (to Mg)", "isotope": "35Cl", "quadrupole_coupling_size_MHz": 4.44, "highest_NQR_line_MHz": 2.27}, "Cl2": {"Vzz_1e21_V_per_m2": -2.32, "asymmetry": 0.0, "Vzz_axis": "at 57° to its shortest bond (to Mg)", "isotope": "35Cl", "quadrupole_coupling_size_MHz": 4.58, "highest_NQR_line_MHz": 2.29}, "Cl3": {"Vzz_1e21_V_per_m2": -2.38, "asymmetry": 0.0, "Vzz_axis": "at 57° to its shortest bond (to Mg)", "isotope": "35Cl", "quadrupole_coupling_size_MHz": 4.7, "highest_NQR_line_MHz": 2.35}, "Cl4": {"Vzz_1e21_V_per_m2": -2.25, "asymmetry": 0.38, "Vzz_axis": "at 52° to its shortest bond (to Mg)", "isotope": "35Cl", "quadrupole_coupling_size_MHz": 4.44, "highest_NQR_line_MHz": 2.27}}}, "ground_state": {"method": "r²SCAN+U+rVV10", "program": "dft", "energy_above_hull_meV_per_atom": 1, "magnetic_order": "ferromagnetic", "kind_of_order_is_decided_in_this_method": false}, "notes_on_the_results": {"notes": ["By Löwdin's projections, Cl1's p orbital along the axis of Vzz holds 1.92 electrons, and the two across it 1.89 each on average; Cl2's p orbital along the axis of Vzz holds 1.93 electrons, and the two across it 1.90 each on average; Cl3's p orbital along the axis of Vzz holds 1.93 electrons, and the two across it 1.90 each on average. These counts move charge from anions to cations, so they compare only between sites with like neighbours, and to about 0.03 electron. In our tests an imbalance of under 0.2 electron followed the gradient poorly.", "The remaining notes are on the crystal's structure and ground state.", "The magnetic order is undecided, since the lowest states are too close to rank with confidence."]}, "run_times": {"this_property": ["r²SCAN+U+rVV10 single point with electric field gradients (18 atoms, 96 k-points, spin-polarised): 28 s on 16 vCPUs (AMD EPYC).", "r²SCAN+U+rVV10 single point (18 atoms, 96 k-points, spin-polarised): 48 s on 16 vCPUs (Intel Xeon).", "Together these used 20 vCPU-minutes."]}}